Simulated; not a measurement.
{"formula": "Ba3TaNb4O15", "space_group": "P4/mbm", "property": "Bader charges", "method": {"name": "r²SCAN, with Bader's analysis of the density", "program": "our DFT code", "known_error": "In our tests on over 100 crystals, our DFT code's and VASP's mean charges of an element differed by 0.01 e in the median, and by about 0.3 e at most, in perchlorates, where our DFT code's match a calculation with all the electrons."}, "notes": ["Sites are numbered by element in the order of the structure's list, and are given only where an element's atoms differ by 0.05 e or more.", "A Bader charge is not an oxidation state: in a salt it's usually smaller, and in an alloy it also counts how the atoms share the space.", "Our own script averages the atoms' charges, and gives any maximum of the density on a bond between two like atoms of a non-metal or metalloid to those atoms.", "Electrons between the atoms, as in an electride, count as an atom's unless the density has a maximum there.", "The values leave out spin–orbit coupling."], "caution": "The crystal's structure or ground state is in some doubt; see the notes after the results.", "values": {"mean_charges_e": {"Ba": 1.63, "Ta": 3.04, "Nb": 2.81, "O": -1.28}, "charges_of_unlike_sites_e": {"Ba1": 1.57, "Ba2": 1.66}, "mean_basin_volumes_Å3": {"Ba": 22.5, "Ta": 9.0, "Nb": 9.2, "O": 13.7}}, "structure": {"cell": {"a": 12.647, "c": 3.986}, "sites": [["Ba", "2a", 0, 0, 0], ["Ba", "4g", 0.1696, 0.6696, 0], ["Ta", "2c", 0, 0.5, 0.5], ["Nb", "8j", 0.0775, 0.213, 0.5], ["O", "2d", 0, 0.5, 0], ["O", "4h", 0.2809, 0.7809, 0.5], ["O", "8i", 0.0775, 0.2089, 0], ["O", "8j", 0.0073, 0.6559, 0.5], ["O", "8j", 0.0695, 0.8601, 0.5]], "relaxed_in": "r²SCAN", "starting_structure": "a calculated one from the Materials Project"}, "ground_state": {"method": "r²SCAN", "program": "our DFT code", "energy_above_hull_meV_per_atom": 0, "magnetic_order": "none"}, "notes_on_the_results": {"notes": ["The remaining notes are on the crystal's structure and ground state.", "The ground state's Fermi level lies about 0.5 eV above a gap of about 2.4 eV, with 2 electrons between them for every 46 atoms. A functional without exact exchange, or a high symmetry, can spread out a carrier that the real crystal traps."]}, "run_times": {"this_property": ["Our DFT code, r²SCAN single point with Bader charges (46 atoms, 144 k-points): 45 s on 16 vCPUs (Intel Xeon)."]}}